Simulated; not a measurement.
{"formula": "TaRu5", "space_group": "P-62m", "property": "relaxed structure and formation energy", "method": {"name": "r²SCAN", "program": "dft", "known_error": "On alloys and other crystals with few anions or none in our tests, it missed measured formation enthalpies by 0.05 eV per atom and volumes by 1.5% on average. Its competing phases and elements may have used any of our builds. Put on one zero, their energies agreed within 0.13 meV per atom in nine of ten, but about one magnetic run in fifty ended in another state."}, "notes": ["A learned potential took the relaxation's first steps, and DFT finished it. No distortion of lower symmetry was looked for, except any that an order of spins or orbitals brings, so the crystal may be unstable against one.", "The values with spin–orbit coupling rest on a further run, with no atom moved. All the others leave it out.", "The hull is built from a list of measured and predicted phases of these elements, in the same method. Most of those were relaxed by a learned potential and then loosely by DFT, which in a few left the potential's cell as it was.", "In our tests the cohesive energies of 22 transition metals missed by 0.4 eV per atom on average, and a compound carries its elements' errors in proportion.", "The states at the Fermi level are averaged over about 0.1 eV.", "A label such as Ru1 counts that element's sites, in the structure's order.", "The formation energy is relative to bcc Ta and hcp Ru.", "Our list of phases has no other structure of this formula, so none was compared."], "structure": {"cell": {"a": 4.756, "c": 4.347}, "sites": [["Ta", "1a", 0, 0, 0], ["Ru", "2c", "1/3", "2/3", 0], ["Ru", "3g", 0.3466, 0, 0.5]], "relaxed_in": "r²SCAN", "before_relaxation": {"source": "a calculated one from the Alexandria database", "space_group": "P-62m", "cell": {"a": 4.794, "c": 4.389}, "sites": [["Ta", "1a", 0, 0, 0], ["Ru", "2c", "1/3", "2/3", 0], ["Ru", "3g", 0.3451, 0, 0.5]]}}, "values": {"formation_energy_eV_per_atom": -0.104, "energy_above_hull_meV_per_atom": 75, "cohesive_energy_eV_per_atom": 6.68, "band_gap_eV": 0.0, "states_at_fermi_level_per_eV_per_atom": 1.07, "unenhanced_sommerfeld_coefficient_mJ_per_K2_per_mol_of_atoms": 2.52, "density_g_per_cm3": 13.38, "volume_Å3_per_atom": 14.19, "magnetic_order": "none", "formation_energy_with_spin_orbit_eV_per_atom": -0.108, "band_gap_with_spin_orbit_eV": 0.0, "states_at_fermi_level_with_spin_orbit_per_eV_per_atom": 1.09, "dimensions_of_bonding": 3, "is_polar": false, "nearest_neighbours_Å": {"Ru–Ru": 2.67, "Ta–Ru": 2.73}, "neighbours": {"Ta": "12 Ru (6 at 2.73 and 6 at 2.75 Å) [anticuboctahedron]", "Ru1": "9 Ru (6 at 2.67 and 3 at 2.75 Å) and 3 Ta at 2.75 Å [anticuboctahedron]", "Ru2": "10 Ru (4 at 2.67, 4 at 2.69 and 2 at 2.86 Å) and 2 Ta at 2.73 Å [anticuboctahedron]"}, "lowest_mixture_of_other_formulas": [{"formula": "Ru", "share_of_atoms": 0.556}, {"formula": "Ta3Ru5", "space_group": "Pbam", "share_of_atoms": 0.444, "formation_energy_eV_per_atom": -0.401, "structure_is_by_analogy": true}], "energy_above_that_mixture_meV_per_atom": 75}, "notes_on_the_results": {"notes": ["The relaxed crystal is itself among the listed phases, one from Alexandria.", "No lower state came from starting with parallel or opposed spins."]}, "run_times": {"relaxation_and_ground_state": ["The learned potential PET-MAD, first guess at the structure, which DFT may not use (6 atoms): 13 s on 4 vCPUs (AMD EPYC).", "r²SCAN single point, 17 runs: from 6 s (6 atoms, 8×8×8 k-mesh, light settings) to 52 s (6 atoms, 8×8×8 k-mesh, spin-polarised, light settings) on 4 vCPUs, summing to 4.8 min.", "r²SCAN relaxation (6 atoms, 576 k-points, 7 steps): 17 s on 4 vCPUs (Intel Xeon 6975P-C).", "r²SCAN relaxation (6 atoms, 1,452 k-points, 4 steps): 6 s on 16 vCPUs (AMD EPYC).", "r²SCAN single point with band energies (6 atoms, 576 k-points, bands at 210 k-points): 22 s on 4 vCPUs (Intel Xeon Platinum 8488C).", "r²SCAN single point with density of states (6 atoms, 252 k-points, 2,016-point k-mesh for the density of states): 10 s on 4 vCPUs (Intel Xeon 6975P-C).", "r²SCAN+SOC single point with density of states (6 atoms, 252 k-points, 2,016-point k-mesh for the density of states): 10 s on 16 vCPUs (AMD EPYC).", "Together these used 27 vCPU-minutes."]}}